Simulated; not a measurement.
{"formula": "Mg4GeSi", "space_group": "P4/mmm", "property": "electronic permittivity and Born charges", "method": {"name": "HSE06 perturbation theory, with the ions held, on the structure from r²SCAN", "program": "dft", "known_error": "In our tests of HSE06 on 19 crystals without moments, the electronic permittivity was typically 2% from the measured one, and at worst 35% too low."}, "notes": ["The indices and the reflectance, at normal incidence, hold well below the gap and above the vibrations, and the polarisability is by Clausius and Mossotti's relation. A single permittivity is a mean over directions, and the single index and the reflectance follow from the mean electronic permittivity. The principal indices are listed lowest first, and the birefringence is their spread.", "Tensors have x along a and y in the plane of a and b, and a Born tensor is that of the atom at its site's listed position, with a row for each direction of the field.", "The structure's stability wasn't tested in HSE06."], "caution": "Some of these results are doubtful; see the notes after them.", "values": {"electronic_permittivity": 13.2, "refractive_index": 3.63, "principal_refractive_indices": [3.627, 3.627, 3.628], "birefringence": 0.001, "reflectance_below_the_gap": 0.322, "electronic_polarisability_Å3_per_formula_unit": 24.5, "electronic_permittivity_tensor": [[13.2, 0, 0], [0, 13.2, 0], [0, 0, 13.2]], "born_charges_e": [{"site": "Mg", "mean": 1.83, "tensor": [[1.83, 0, 0], [0, 1.82, 0], [0, 0, 1.83]]}, {"site": "Ge", "mean": -3.53, "tensor": [[-3.55, 0, 0], [0, -3.55, 0], [0, 0, -3.49]]}, {"site": "Si", "mean": -3.77, "tensor": [[-3.75, 0, 0], [0, -3.75, 0], [0, 0, -3.81]]}]}, "structure": {"cell": {"a": 4.491, "c": 6.352}, "sites": [["Mg", "4i", 0, 0.5, 0.2507], ["Ge", "1a", 0, 0, 0], ["Si", "1d", 0.5, 0.5, 0.5]], "relaxed_in": "r²SCAN", "starting_structure": "a calculated one from the Open Quantum Materials Database"}, "ground_state": {"method": "r²SCAN", "program": "dft", "energy_above_hull_meV_per_atom": 0, "magnetic_order": "none"}, "notes_on_the_results": {"notes": ["Where the gap without exact exchange is narrow or closed, as it is here, HSE06's electronic permittivity can be far off.", "The remaining notes are on the crystal's structure and ground state.", "In r²SCAN, a gap as narrow as this crystal's is often half the real one, or less."]}, "run_times": {"this_property": ["HSE06 single point (6 atoms, 64 k-points): 8 s on 16 vCPUs (Intel Xeon).", "HSE06 DFPT permittivity and Born charges with their ground state (6 atoms, 64 k-points, 768-point non-uniform k-mesh for the field's response in a reduced basis, 3×3×3 k-mesh for the exact exchange in that response): 6.5 min on 32 vCPUs (Intel Xeon).", "Together these used 3.5 vCPU-hours."]}}